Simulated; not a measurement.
{"formula": "Na2PbGeCl6", "space_group": "R3", "property": "spin–orbit splittings at the band edges", "method": {"name": "r²SCAN with spin–orbit coupling", "program": "dft", "known_error": "In our tests on 11 semiconductors with no atom heavier than tellurium, r²SCAN's split-off energies were typically 5% under the measured ones (in Carrier and Wei, arXiv:cond-mat/0403409), while its gaps are usually too narrow, and its spin splittings have had only one test against measurement (Sakano et al., arXiv:1205.3005)."}, "notes": ["The bands, and so the gap, were made self-consistent with spin–orbit coupling, with no atom moved.", "Coordinates of k are in the reciprocal axes of the conventional cell.", "The remaining notes are on the crystal's structure and ground state.", "Without spin–orbit coupling, the gap in r²SCAN+rVV10 of a halide of Tl or Pb is typically about 10% too narrow.", "With spin–orbit coupling a gap in r²SCAN+rVV10 is usually too narrow, so it needn't be nearer the real one than the gap without."], "structure": {"cell": {"a": 7.132, "c": 18.422}, "sites": [["Na", "3a", 0, 0, 0], ["Na", "3a", 0, 0, 0.4891], ["Pb", "3a", 0, 0, 0.1954], ["Ge", "3a", 0, 0, 0.683], ["Cl", "9b", 0.0067, 0.3009, 0.0989], ["Cl", "9b", 0.0278, 0.7366, 0.6016]], "relaxed_in": "r²SCAN+rVV10", "starting_structure": "a calculated one from the Alexandria database"}, "values": {"r²SCAN_gap_without_the_coupling_eV": 3.67, "r²SCAN_gap_with_the_coupling_eV": 3.04, "valence_top_at": "near k = (0, 0.03, 0.01)", "conduction_bottom_at": "near k = (0.06, 0.06, 0)", "valence_spin_splitting_meV": 12, "valence_spin_splitting_coefficient_α_eV_Å": 0.21, "conduction_spin_splitting_meV": 140, "conduction_spin_splitting_coefficient_α_eV_Å": 0.8}, "ground_state": {"method": "r²SCAN+rVV10", "program": "dft", "energy_above_hull_meV_per_atom": 49, "magnetic_order": "none"}, "notes_on_the_results": {"notes": ["Without the coupling, neither edge is a threefold level that lies clear of the other bands, so no split-off energy is given.", "Spins at the valence edge: the band's two branches lie 12 meV apart. The edge lies 0.029 Å⁻¹ from Γ, where time reversal makes them meet, and 2.4 meV higher than the band there. Near Γ they part by 2αk, with a linear coefficient α of 0.21 eV Å across [0 0 1] and next to nothing along it. The spins mix Rashba's pattern with a radial one. Their component along any one axis makes up at most 50% of their squared length, with each direction of k weighted by its splitting squared. Rashba's pattern makes up 82% of the spins' squared length, with the same weights.", "Spins at the conduction edge: the band's two branches lie 142 meV apart. The edge lies 0.098 Å⁻¹ from Γ, where time reversal makes them meet, and 44 meV lower than the band there. Near Γ they part by 2αk, with a linear coefficient α of 0.80 eV Å across [0 0 1] and 0.32 along it. The spins mix Rashba's pattern with a radial one. Their component along any one axis makes up at most 57% of their squared length, with each direction of k weighted by its splitting squared. But the spin–orbit field that splits the branches keeps less to one axis than the spins do, since they follow it more fully along some axes than along others. The field's share, which is the largest α² over the sum of α² along α's three principal axes, is 46%, and counts as the overall share. Rashba's pattern makes up 21% of the spins' squared length, with the same weights."]}, "run_times": {"this_property": ["r²SCAN single point, 2 runs (10 atoms): 5 s (50 k-points) and 9 s (162 k-points) on 4 vCPUs (AMD EPYC).", "r²SCAN single point with band energies, 3 runs (10 atoms, 50 k-points): from 7 s (bands at 15 k-points) to 10 s (bands at 41 k-points) on 4 vCPUs (AMD EPYC), summing to 25 s.", "r²SCAN+SOC single point with band energies (10 atoms, 50 k-points, with a search for the band edges over many further k-points): 29 s on 16 vCPUs (Intel Xeon).", "Together these used 10 vCPU-minutes."]}}